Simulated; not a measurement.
{"formula": "Zr2TiNb", "space_group": "P4/mmm", "property": "altermagnetism and spin splitting", "method": {"name": "r²SCAN", "program": "dft", "known_error": "Its classing of a given order agreed with a second analysis for all 137 antiferromagnets in our tests, so it is as sure as the calculated order and structure."}, "notes": ["In the calculated order, spins are opposed in all of the Nb–Ti pairs at 3.38 Å and in all of the Nb–Nb pairs at 3.51 Å. The real crystal's pattern can be another.", "The remaining notes are on the crystal's structure and ground state.", "r²SCAN can give a metal moments that are too large, or that the real one lacks, and can choose the wrong order."], "structure": {"cell": {"a": 3.512, "c": 6.763}, "sites": [["Zr", "2g", 0, 0, 0.2523], ["Ti", "1c", 0.5, 0.5, 0], ["Nb", "1d", 0.5, 0.5, 0.5]], "relaxed_in": "r²SCAN", "starting_structure": "a calculated one from the Alexandria database"}, "values": {"is_altermagnet": false, "largest_spin_moment_within_a_sphere_μB": 1.41}, "ground_state": {"method": "r²SCAN", "program": "dft", "energy_above_hull_meV_per_atom": 98, "magnetic_order": "antiferromagnetic"}, "notes_on_the_results": {"notes": ["It isn't an altermagnet, since a translation takes one spin's atoms to the other's, which makes the two spins' bands the same at every k-point. None of the orders that were searched is one."]}}